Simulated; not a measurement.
{"formula": "Fr4K2BiSb", "space_group": "P-6m2", "property": "orbital make-up of the electronic states", "method": {"name": "r²SCAN+rVV10, with Löwdin's projections of the states", "program": "our DFT code", "known_error": "In our tests on 61 crystals, our DFT code and VASP agreed within 0.05 eV on a centre and 1 point on a share nine times in ten, but another choice of orbitals often changes a share by 10 to 60% of itself, and typically moves a centre by 0.1 eV, or by 0.3 for an early metal's d and 0.7 for a metal's p."}, "notes": ["Our DFT code projects the states on free atoms' orbitals, made orthogonal by Löwdin's method, and our own script averages over energy, so counts and shares are approximate.", "A shell's centre is the mean energy of the middle 80% of its filled states, over all its element's atoms, and its marks are the means around their 10% and 90% points. Its count includes its share of the bonds, so a formally empty shell has one too.", "Energies are from the valence-band top, and states are counted down to −17 eV. A shell may have gaps between its marks, so its centre is a mean and needn't be a level. Weight in a distant band can pull a mark far out, and the centre too.", "The shares of the highest filled and the lowest empty state are means over any states that are degenerate with them. Those within 0.3 eV can differ, since a flatter band nearby can outweigh that state.", "These states are calculated without spin–orbit coupling, which would split Bi 6p and Sb 5p, and could mix or swap the make-up of the band edges.", "The remaining notes are on the crystal's structure and ground state.", "Nearly all the compounds of Fr from which the hull is built are copies of like elements' compounds, so a missing competing phase is likelier than usual.", "Without spin–orbit coupling, the gap in r²SCAN+rVV10 of a compound of Pb, Bi or Po can be far wider than the real one, as it is in PbTe and Bi₂Te₃.", "With spin–orbit coupling a gap in r²SCAN+rVV10 is usually too narrow, so it needn't be nearer the real one than the gap without."], "caution": "Some of these results are doubtful; see the notes after them.", "structure": {"cell": {"a": 6.267, "c": 12.349}, "sites": [["Fr", "2g", 0, 0, 0.3365], ["Fr", "2h", "1/3", "2/3", 0.1672], ["K", "1e", "2/3", "1/3", 0], ["K", "1f", "2/3", "1/3", 0.5], ["Bi", "1a", 0, 0, 0], ["Sb", "1d", "1/3", "2/3", 0.5]], "relaxed_in": "r²SCAN+rVV10", "starting_structure": "a guess, made by putting other elements into another crystal's structure, with its cell estimated from like compounds, by learned potentials and a fit to DFT's volumes"}, "values": {"filled_shells": {"K 3p": {"electrons_per_atom": 6.0, "centre_eV": -15.02, "lower_mark_eV": -15.1, "upper_mark_eV": -15.0}, "Bi 6s": {"electrons_per_atom": 1.9, "centre_eV": -9.03, "lower_mark_eV": -9.6, "upper_mark_eV": -8.4}, "Bi 6p": {"electrons_per_atom": 4.7, "centre_eV": -0.36, "lower_mark_eV": -0.9, "upper_mark_eV": -0.1}, "Sb 5s": {"electrons_per_atom": 1.8, "centre_eV": -7.18, "lower_mark_eV": -7.9, "upper_mark_eV": -7.1}, "Sb 5p": {"electrons_per_atom": 4.7, "centre_eV": -0.4, "lower_mark_eV": -0.9, "upper_mark_eV": -0.1}}, "shares_within_0.3_eV_of_the_valence_band_top_percent": {"Bi 6p": 48, "Sb 5p": 40, "the rest": 12}, "shares_within_0.3_eV_of_the_conduction_band_bottom_percent": {"Bi 6p": 8, "Sb 5s": 7, "Bi 6s": 7, "Sb 5p": 7, "the rest": 72}, "shares_of_the_highest_filled_state_percent": {"Bi 6p": 59, "Sb 5p": 35, "the rest": 6}, "shares_of_the_lowest_empty_state_percent": {"Sb 5s": 9, "Bi 6s": 8, "the rest": 83}}, "ground_state": {"method": "r²SCAN+rVV10", "program": "our DFT code", "energy_above_hull_meV_per_atom": 8, "magnetic_order": "none"}, "notes_on_the_results": {"notes": ["The highest energy at which K 3p holds most of the states is −14.95 eV, and the next band begins 5.25 eV above that.", "At the conduction-band bottom the band is so light that few k-points lie near it, so the shares within 0.3 eV of it may be off by 10 points.", "The rest of the states lies in shells that aren't named, such as most elements' outer s, or in no orbital, as between the atoms. At the conduction-band bottom it is so large that the named shells are a poor description. Most metals' empty p shells aren't projected on, so their neighbours' counts and shares take in part of that weight.", "The remaining notes are on the crystal's structure and ground state.", "Spin–orbit coupling takes the ground state's density of states at the Fermi level from 0.00 to 0.53 per eV per atom."]}, "run_times": {"this_property": ["Our DFT code, r²SCAN+rVV10 single point with density of states (8 atoms, 108 k-points, 500-point k-mesh for the density of states): 46 s on 16 vCPUs (Intel Xeon)."]}}